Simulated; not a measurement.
{"formula": "Y2CoRuSi2", "space_group": "P-4m2", "property": "Bader charges", "method": {"name": "r²SCAN, with Bader's analysis of the density", "program": "our DFT code", "known_error": "In our tests on over 100 crystals, our DFT code's and VASP's mean charges of an element differed by 0.01 e in the median, and by about 0.3 e at most, in perchlorates, where our DFT code's match a calculation with all the electrons."}, "notes": ["A Bader charge is not an oxidation state: in a salt it's usually smaller, and in an alloy it also counts how the atoms share the space.", "Our own script averages the atoms' charges, and gives any maximum of the density on a bond between two like atoms of a non-metal or metalloid to those atoms.", "Electrons between the atoms, as in an electride, count as an atom's unless the density has a maximum there.", "The remaining notes are on the crystal's structure and ground state.", "r²SCAN puts the magnetic metals Cr, Fe and Co too low in energy beside many of their compounds, so one that has been made can seem unstable, most of all where that element is among its competing phases."], "caution": "The crystal's structure or ground state is in some doubt; see the notes after the results.", "values": {"mean_charges_e": {"Y": 1.55, "Co": -0.51, "Ru": -1.31, "Si": -0.64}, "mean_basin_volumes_Å3": {"Y": 16.9, "Co": 13.7, "Ru": 19.1, "Si": 21.2}}, "structure": {"cell": {"a": 4.048, "c": 6.657}, "sites": [["Y", "2g", 0, 0.5, 0.322], ["Co", "1a", 0, 0, 0], ["Ru", "1b", 0.5, 0.5, 0], ["Si", "2g", 0, 0.5, 0.8127]], "relaxed_in": "r²SCAN", "starting_structure": "a calculated one from the Open Quantum Materials Database"}, "ground_state": {"method": "r²SCAN", "program": "our DFT code", "energy_above_hull_meV_per_atom": 4, "magnetic_order": "ferromagnetic"}, "notes_on_the_results": {"notes": ["The remaining notes are on the crystal's structure and ground state.", "DFT often gives a metal weak moments that the real one lacks, so this one's may not be real."]}, "run_times": {"this_property": ["Our DFT code, r²SCAN single point with Bader charges (6 atoms, 810 k-points, spin-polarised): 1.8 min on 4 vCPUs (AMD EPYC)."]}}